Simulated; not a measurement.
{"series": "Mean threshold displacement energies in the layered, Ga/Zn-ordered structure", "what_changes": "the crystal and the struck atom", "about": "These values are gathered from the members' own records, and the series may have further members that aren't given here. A pair of members is compared in the methods that have both. The methods disagree on it if two put it in opposite orders, each by more than any stated margin, and it's otherwise too close to tell if one is within that margin. Signs are counted likewise. A percentage is null where the mean size is within the margin. Agreement between methods doesn't show that they're right.", "quantities": [{"quantity": "the mean over random directions of the threshold for any lasting damage, in eV", "methods_and_checks": ["Molecular dynamics in r²SCAN, in VASP, from rest, in cells of about 140 to 200 atoms. The damage may be among any of the crystal's elements, and not only the struck one. In oxides this method missed its check against measurements. It sets r²SCAN's least threshold for a vacancy and an interstitial, over 10 to 16 directions, against one study's least threshold for each atom, as measured by irradiation with electrons: Al in Al2O3, 16.4 against 18 eV (−9%, Radiation Effects 74, 181 (1983)); O in Al2O3, 21.6 against 76 eV (−72%, Radiation Effects 74, 181 (1983)); O in MgO, 19.7 against 49 eV (−60%, J. Chem. Phys. 90, 807 (1989)). Other measurements for O in Al2O3 run from 40 to 90 eV. The median error is 60%, against a pass mark of 25%. Of the 3 pairs whose measured values differ by a factor of 1.5 or more, 3 are in the right order, against a mark of 80%, and the error in their log ratios is 81% of those ratios' size, against a mark of 50%. That is 3 of the 6 atoms that were planned, and the rest were left out for their cost and their little use in chips. Our damage may be among any element and has to last only a picosecond or less, whereas a measurement is put down to one element, and sees only defects that last far longer. The cause of the miss isn't known. These lowest pairs were each run for 0.5 ps at about 280 K and at 890 K. That of O in Al2O3 healed in one of its two runs, but the next lowest, at 23.7 eV, lasted, as did the other two."], "members": [{"member": "O, bonded to 1 Ga and 3 In, in InGaZnO4 (layered, Ga/Zn-ordered structure)", "note": "It's the mean of only 6 directions, with a standard error of 23%.", "r²SCAN": 24.1}, {"member": "O, bonded to 2 Ga and 2 Zn, in InGaZnO4 (layered, Ga/Zn-ordered structure)", "note": "It's the mean of only 6 directions, with a standard error of 9%.", "r²SCAN": 16.5}, {"member": "O, bonded to 3 In and 1 Zn, in InGaZnO4 (layered, Ga/Zn-ordered structure)", "note": "It's the mean of only 6 directions, with a standard error of 7%.", "r²SCAN": 18.2}]}, {"quantity": "the mean over random directions of the threshold for a vacancy and an interstitial, in eV", "methods_and_checks": ["Molecular dynamics in r²SCAN, in VASP, from rest, in cells of about 140 to 200 atoms. The damage may be among any of the crystal's elements, and not only the struck one. In oxides this method missed its check against measurements. It sets r²SCAN's least threshold for a vacancy and an interstitial, over 10 to 16 directions, against one study's least threshold for each atom, as measured by irradiation with electrons: Al in Al2O3, 16.4 against 18 eV (−9%, Radiation Effects 74, 181 (1983)); O in Al2O3, 21.6 against 76 eV (−72%, Radiation Effects 74, 181 (1983)); O in MgO, 19.7 against 49 eV (−60%, J. Chem. Phys. 90, 807 (1989)). Other measurements for O in Al2O3 run from 40 to 90 eV. The median error is 60%, against a pass mark of 25%. Of the 3 pairs whose measured values differ by a factor of 1.5 or more, 3 are in the right order, against a mark of 80%, and the error in their log ratios is 81% of those ratios' size, against a mark of 50%. That is 3 of the 6 atoms that were planned, and the rest were left out for their cost and their little use in chips. Our damage may be among any element and has to last only a picosecond or less, whereas a measurement is put down to one element, and sees only defects that last far longer. The cause of the miss isn't known. These lowest pairs were each run for 0.5 ps at about 280 K and at 890 K. That of O in Al2O3 healed in one of its two runs, but the next lowest, at 23.7 eV, lasted, as did the other two."], "members": [{"member": "O, bonded to 1 Ga and 3 In, in InGaZnO4 (layered, Ga/Zn-ordered structure)", "note": "It's the mean of only 6 directions, with a standard error of 23%.", "r²SCAN": 24.1}, {"member": "O, bonded to 2 Ga and 2 Zn, in InGaZnO4 (layered, Ga/Zn-ordered structure)", "note": "It's the mean of only 6 directions, with a standard error of 9%.", "r²SCAN": 16.5}, {"member": "O, bonded to 3 In and 1 Zn, in InGaZnO4 (layered, Ga/Zn-ordered structure)", "note": "It's the mean of only 6 directions, with a standard error of 16%.", "r²SCAN": 21.7}]}]}